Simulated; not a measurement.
{"series": "Core levels of the products of the adsorption of compounds of Ga on bare Co(0001)", "what_changes": "the ligands", "about": "These values are gathered from the members' own records, and the series may have further members that aren't given here. A pair of members is compared in the methods that have both. The methods disagree on it if two put it in opposite orders, each by more than any stated margin, and it's otherwise too close to tell if one is within that margin. Signs are counted likewise. A percentage is null where the mean size is within the margin. Agreement between methods doesn't show that they're right.", "quantities": [{"quantity": "Ga 2p3/2 binding energy from the Fermi level, in eV", "methods_and_checks": ["Plane-wave PAW DFT in VASP 6.6.1, as the difference of total energies with and without a core hole, corrected on a surface for the hole's periodic images. Each functional takes the same structure, which r²SCAN+rVV10 in our DFT code relaxed, mostly from a learned potential's proposal. Each element's binding energies are tied to one measured line, so the functionals' agreement on their size shows little, and it's their changes between members that test them. The runs have a frozen core, and on our test molecules r²SCAN's 2p shifts of Al, Si, P and S were on average 6 to 7% larger than all-electron PySCF's, by up to 0.6 eV, and some metals' were off by as large a share or more. A small shift whose initial- and final-state parts nearly cancel can be off by a larger one. A member with unlike atoms of an element gives the sort that its note names. Unless the quantity names an element, that atom can be of another element from one member to the next, as the one that binds comes first. Outside metals each face has its own zero, its vacuum level, so a change of binding energy between faces includes that of their potentials, and spectra wouldn't show it as it stands. Members can differ in their site and coverage, and their own records have the known errors."], "members": [{"member": "GaCl3", "note": "2p3/2 of Ga in ClGa, bonded to Cl, and to 3 Co of the surface; its sort is unchecked against measurements", "r²SCAN": 1116.67, "RPBE": 1116.6, "PBEsol": 1116.56}, {"member": "GaMe3", "note": "2p3/2 of Ga in CH3Ga, bonded to C, and to 3 Co of the surface; its sort is unchecked against measurements", "r²SCAN": 1116.37, "RPBE": 1116.31, "PBEsol": 1116.29}, {"member": "GaEt3", "note": "2p3/2 of Ga in C4H10Ga, bonded to 2 C, and to 3 Co of the surface; its sort is unchecked against measurements", "r²SCAN": 1116.02, "RPBE": 1116.01, "PBEsol": 1115.96}], "agreement": {"margin": 0.1, "all methods": {"on_each_member's_sign": {"agree": 3, "disagree": 0}, "on_each_pair's_order": {"agree": 3, "disagree": 0}}, "RPBE against r²SCAN": {"on_each_member's_sign": {"agree": 3, "disagree": 0}, "on_each_pair's_order": {"agree": 3, "disagree": 0}, "mean_difference": -0.0467, "mean_absolute_difference_as_percent_of_the_mean_size": 0.0, "mean_absolute_difference_in_changes_between_members_as_percent_of_their_mean_size": 9.2}, "PBEsol against r²SCAN": {"on_each_member's_sign": {"agree": 3, "disagree": 0}, "on_each_pair's_order": {"agree": 3, "disagree": 0}, "mean_difference": -0.0833, "mean_absolute_difference_as_percent_of_the_mean_size": 0.0, "mean_absolute_difference_in_changes_between_members_as_percent_of_their_mean_size": 7.7}}}, {"quantity": "shift from the substrate's own line, of a surface atom that the species has changed, in eV", "methods_and_checks": ["Plane-wave PAW DFT in VASP 6.6.1, as the difference of total energies with and without a core hole, corrected on a surface for the hole's periodic images. Each functional takes the same structure, which r²SCAN+rVV10 in our DFT code relaxed, mostly from a learned potential's proposal. Each element's binding energies are tied to one measured line, so the functionals' agreement on their size shows little, and it's their changes between members that test them. The runs have a frozen core, and on our test molecules r²SCAN's 2p shifts of Al, Si, P and S were on average 6 to 7% larger than all-electron PySCF's, by up to 0.6 eV, and some metals' were off by as large a share or more. A small shift whose initial- and final-state parts nearly cancel can be off by a larger one. A member with unlike atoms of an element gives the sort that its note names. Unless the quantity names an element, that atom can be of another element from one member to the next, as the one that binds comes first. Outside metals each face has its own zero, its vacuum level, so a change of binding energy between faces includes that of their potentials, and spectra wouldn't show it as it stands. Members can differ in their site and coverage, and their own records have the known errors."], "members": [{"member": "GaCl3", "note": "2p3/2 of surface Co bonded to 9 Co, and to Cl of the species; its own record has a doubt; its sort is unchecked against measurements", "r²SCAN": -0.15, "RPBE": -0.24, "PBEsol": -0.25}, {"member": "GaMe3", "note": "2p3/2 of surface Co bonded to 9 Co, and to C of the species; its own record has a doubt; its sort is unchecked against measurements", "r²SCAN": -0.05, "RPBE": -0.14, "PBEsol": -0.15}, {"member": "GaEt3", "note": "2p3/2 of surface Co bonded to 9 Co, and to C of the species; its own record has a doubt; its sort is unchecked against measurements", "r²SCAN": -0.06, "RPBE": -0.12, "PBEsol": -0.13}], "agreement": {"margin": 0.1, "all methods": {"on_each_member's_sign": {"agree": 1, "disagree": 0, "too_close_to_tell": 2}, "on_each_pair's_order": {"agree": 0, "disagree": 0, "too_close_to_tell": 3}}, "RPBE against r²SCAN": {"on_each_member's_sign": {"agree": 1, "disagree": 0, "too_close_to_tell": 2}, "on_each_pair's_order": {"agree": 0, "disagree": 0, "too_close_to_tell": 3}, "mean_difference": -0.08, "mean_absolute_difference_as_percent_of_the_mean_size": null, "mean_absolute_difference_in_changes_between_members_as_percent_of_their_mean_size": null}, "PBEsol against r²SCAN": {"on_each_member's_sign": {"agree": 1, "disagree": 0, "too_close_to_tell": 2}, "on_each_pair's_order": {"agree": 0, "disagree": 0, "too_close_to_tell": 3}, "mean_difference": -0.09, "mean_absolute_difference_as_percent_of_the_mean_size": null, "mean_absolute_difference_in_changes_between_members_as_percent_of_their_mean_size": null}}}, {"quantity": "shift of the named atom's line from the free molecule's, in eV", "methods_and_checks": ["Plane-wave PAW DFT in VASP 6.6.1, as the difference of total energies with and without a core hole, corrected on a surface for the hole's periodic images. Each functional takes the same structure, which r²SCAN+rVV10 in our DFT code relaxed, mostly from a learned potential's proposal. Each element's binding energies are tied to one measured line, so the functionals' agreement on their size shows little, and it's their changes between members that test them. The runs have a frozen core, and on our test molecules r²SCAN's 2p shifts of Al, Si, P and S were on average 6 to 7% larger than all-electron PySCF's, by up to 0.6 eV, and some metals' were off by as large a share or more. A small shift whose initial- and final-state parts nearly cancel can be off by a larger one. A member with unlike atoms of an element gives the sort that its note names. Unless the quantity names an element, that atom can be of another element from one member to the next, as the one that binds comes first. Outside metals each face has its own zero, its vacuum level, so a change of binding energy between faces includes that of their potentials, and spectra wouldn't show it as it stands. Members can differ in their site and coverage, and their own records have the known errors."], "members": [{"member": "GaMe3", "note": "2p3/2 of Ga in CH3Ga, bonded to C, and to 3 Co of the surface; counted from free GaMe3's Ga bonded to 3 C; its sort is unchecked against measurements", "r²SCAN": -1.77, "RPBE": -1.92, "PBEsol": -1.68}, {"member": "GaEt3", "note": "2p3/2 of Ga in C4H10Ga, bonded to 2 C, and to 3 Co of the surface; counted from free GaEt3's Ga bonded to 3 C; its sort is unchecked against measurements", "r²SCAN": -1.73, "RPBE": -1.82, "PBEsol": -1.6}], "agreement": {"margin": 0.1, "all methods": {"on_each_member's_sign": {"agree": 2, "disagree": 0}, "on_each_pair's_order": {"agree": 0, "disagree": 0, "too_close_to_tell": 1}}, "RPBE against r²SCAN": {"on_each_member's_sign": {"agree": 2, "disagree": 0}, "on_each_pair's_order": {"agree": 0, "disagree": 0, "too_close_to_tell": 1}, "mean_difference": -0.12, "mean_absolute_difference_as_percent_of_the_mean_size": 6.9, "mean_absolute_difference_in_changes_between_members_as_percent_of_their_mean_size": null}, "PBEsol against r²SCAN": {"on_each_member's_sign": {"agree": 2, "disagree": 0}, "on_each_pair's_order": {"agree": 0, "disagree": 0, "too_close_to_tell": 1}, "mean_difference": 0.11, "mean_absolute_difference_as_percent_of_the_mean_size": 6.3, "mean_absolute_difference_in_changes_between_members_as_percent_of_their_mean_size": null}}}, {"quantity": "C 1s binding energy from the Fermi level, in eV", "methods_and_checks": ["Plane-wave PAW DFT in VASP 6.6.1, as the difference of total energies with and without a core hole, corrected on a surface for the hole's periodic images. Each functional takes the same structure, which r²SCAN+rVV10 in our DFT code relaxed, mostly from a learned potential's proposal. Each element's binding energies are tied to one measured line, so the functionals' agreement on their size shows little, and it's their changes between members that test them. The runs have a frozen core, and on our test molecules r²SCAN's 2p shifts of Al, Si, P and S were on average 6 to 7% larger than all-electron PySCF's, by up to 0.6 eV, and some metals' were off by as large a share or more. A small shift whose initial- and final-state parts nearly cancel can be off by a larger one. A member with unlike atoms of an element gives the sort that its note names. Unless the quantity names an element, that atom can be of another element from one member to the next, as the one that binds comes first. Outside metals each face has its own zero, its vacuum level, so a change of binding energy between faces includes that of their potentials, and spectra wouldn't show it as it stands. Members can differ in their site and coverage, and their own records have the known errors."], "members": [{"member": "GaMe3", "note": "1s of C in CH3, bonded to 3 H, and to 3 Co of the surface; its sort is unchecked against measurements", "r²SCAN": 283.86, "RPBE": 283.95, "PBEsol": 284.0}, {"member": "GaEt3", "note": "1s of C in C2H5, bonded to 2 H and C, and to 3 Co of the surface; its sort is unchecked against measurements", "r²SCAN": 283.9, "RPBE": 284.03, "PBEsol": 284.12}], "agreement": {"margin": 0.1, "all methods": {"on_each_member's_sign": {"agree": 2, "disagree": 0}, "on_each_pair's_order": {"agree": 0, "disagree": 0, "too_close_to_tell": 1}}, "RPBE against r²SCAN": {"on_each_member's_sign": {"agree": 2, "disagree": 0}, "on_each_pair's_order": {"agree": 0, "disagree": 0, "too_close_to_tell": 1}, "mean_difference": 0.11, "mean_absolute_difference_as_percent_of_the_mean_size": 0.0, "mean_absolute_difference_in_changes_between_members_as_percent_of_their_mean_size": null}, "PBEsol against r²SCAN": {"on_each_member's_sign": {"agree": 2, "disagree": 0}, "on_each_pair's_order": {"agree": 0, "disagree": 0, "too_close_to_tell": 1}, "mean_difference": 0.18, "mean_absolute_difference_as_percent_of_the_mean_size": 0.1, "mean_absolute_difference_in_changes_between_members_as_percent_of_their_mean_size": null}}}]}